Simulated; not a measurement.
{"material": "Ca(111) on Re-ended ReB₂(0001) (rhenium diboride structure)", "family": "metal films on borides", "design": {"metal": "Ca(111)", "substrate": "ReB2(0001):Re"}, "interface": "Ca(111) on Re-ended ReB₂(0001) (rhenium diboride structure)", "metal_structure": "fcc", "model": "A clean film on a clean face, at 0 K. It is strained to a common cell with at least six of its atoms to a layer, and never to a smaller one or a multiple of that, even where the two lattices match, so it usually meets the face at many different sites. The work of adhesion is the work to part them, or twice the metal's surface energy if that is less. The contact angle follows from it by the Young–Dupré equation.", "method": "r²SCAN+rVV10 with PAW at 450 eV, in the DFT code. The learned potential PET-MAD searched for the face's reconstruction and the film's placing, and DFT relaxed the lowest that it found, with the ceramic's lower half held and the film's outer layers rigid. There is no dipole correction. Each material's crystal and surface energy, and an insulator's band edges, were calculated once beforehand, and aren't among this design's timed runs.", "check_against_measurements": {"summary": "The work of adhesion was compared with published wetting, mostly read at second hand (Samsonov 1973, Passerone 2006 and 2007, and others). Nearly all is of liquid drops, whose works were divided by 0.78, the median ratio of the liquids' measured tensions to the calculated surface energies. On 18 pairs, changes were 1.21 J/m² off, against 1.36 for predicting none. All 18 were calculated to wet fully, though 13 were measured at over 90°, perhaps on oxidised faces. Each value is then twice the metal's surface energy, whatever the substrate. With one disputed pair, Cu on TiB₂, the method is no better than predicting no change. The height is unchecked. Those pairs are all on TiB₂, ZrB₂ and HfB₂, so the other borides are unchecked, as are films of Sb, Bi and compounds.", "properties": {"work of adhesion": {"bar": "missed, with an error in a change of 1.21 J/m² where at most 0.45 was allowed, and 55% of signs right where 80% were needed", "least_change_taken_as_resolved": "1.3 J/m²"}}}, "known_limit": "The work to part is the strained film's, while the metal's surface energy is the unstrained one. The contact angle, the cap on the work of adhesion and any interface energy therefore mix the two, and may be biased where the strain changes the film's area by over 5%, as it does in this cell. The size of that bias wasn't calculated.", "warnings": ["This face's ending names its highest atoms, or an ionic crystal's highest cation, which needn't make up its whole outer plane."], "work_of_adhesion_J_per_m2": 1.12, "work_to_part_J_per_m2": 2.32, "work_to_part_before_sides_relax_J_per_m2": 2.44, "work_to_part_by_PET_MAD_J_per_m2": 2.62, "given_back_as_sides_relax_J_per_m2": {"film": 0.02, "ceramic": 0.11}, "contact_angle_degrees": 0, "metal_surface_energy_J_per_m2": 0.56, "ceramic_surface_energy_mean_of_both_faces_J_per_m2": 4.27, "first_layer_above_highest_ceramic_atom_angstrom": 2.69, "first_layer_to_nearest_ceramic_atom": {"Ca–Re": {"least_angstrom": 2.93, "mean_angstrom": 3.01, "film_atoms": 7, "film_atoms_near_the_least": 7, "near_means_within_angstrom": 0.35}, "Ca–B": {"least_angstrom": 4.03, "mean_angstrom": 4.25, "film_atoms": 7, "film_atoms_near_the_least": 6, "near_means_within_angstrom": 0.35}}, "in_the_top_angstrom_of_a_cell_of_the_bare_face": "1 Re", "area_angstrom2": 87.2, "film_principal_strains": [-0.0331, -0.0331], "angle_as_laid_between_film_shortest_in_plane_bond_and_face_shortest_repeat_degrees": 10.9, "k_mesh": [3, 3, 1], "crystals": ["ReB₂ is indexed in P63/mmc, with a = 2.897 Å, c = 7.457 Å, as DFT relaxed it. It started from the Crystallography Open Database's entry 2310090, which PET-MAD relaxed first."], "structure_relaxed_by_PET_MAD": {"cell_angstrom": [[0.0, 10.036, 0.0], [-8.692, 5.018, 0.0], [0.0, 0.0, 36.274]], "elements": ["Re", "Re", "Re", "Re", "Re", "Re", "Re", "Re", "Re", "Re", "Re", "Re", "B", "B", "B", "B", "B", "B", "B", "B", "B", "B", "B", "B", "B", "B", "B", "B", "B", "B", "B", "B", "B", "B", "B", "B", "Re", "Re", "Re", "Re", "Re", "Re", "Re", "Re", "Re", "Re", "Re", "Re", "B", "B", "B", "B", "B", "B", "B", "B", "B", "B", "B", "B", "B", "B", "B", "B", "B", "B", "B", "B", "B", "B", "B", "B", "Re", "Re", "Re", "Re", "Re", "Re", "Re", "Re", "Re", "Re", "Re", "Re", "B", "B", "B", "B", "B", "B", "B", "B", "B", "B", "B", "B", "B", "B", "B", "B", "B", "B", "B", "B", "B", "B", "B", "B", "Re", "Re", "Re", "Re", "Re", "Re", "Re", "Re", "Re", "Re", "Re", "Re", "B", "B", "B", "B", "B", "B", "B", "B", "B", "B", "B", "B", "B", "B", "B", "B", "B", "B", "B", "B", "B", "B", "B", "B", "Ca", "Ca", "Ca", "Ca", "Ca", "Ca", "Ca", "Ca", "Ca", "Ca", "Ca", "Ca", "Ca", "Ca", "Ca", "Ca", "Ca", "Ca", "Ca", "Ca", "Ca", "Ca", "Ca", "Ca", "Ca", "Ca", "Ca", "Ca"], "positions_angstrom": [[0.062, 6.646, 18.292], [-7.209, 9.205, 18.316], [-4.354, 9.241, 18.32], [-0.017, 1.632, 18.316], [-5.86, 6.644, 18.29], [-2.945, 6.659, 18.317], [-7.233, 4.106, 18.239], [-4.406, 4.2, 18.23], [-1.485, 4.21, 18.311], [-5.736, 11.739, 18.236], [-2.895, 1.749, 18.284], [-1.413, 9.188, 18.321], [-1.454, 5.868, 16.876], [-0.004, 3.341, 16.898], [-5.784, 8.352, 16.879], [-1.463, 10.86, 16.872], [-7.267, 5.832, 16.854], [-4.36, 5.87, 16.843], [-0.016, 8.34, 16.85], [-5.798, 13.375, 16.8], [-2.903, 3.367, 16.845], [-7.222, 10.859, 16.854], [-4.321, 10.866, 16.844], [-2.898, 8.359, 16.89], [-0.003, 6.682, 16.148], [-7.242, 9.189, 16.16], [-4.339, 9.19, 16.16], [-0.01, 1.67, 16.159], [-5.804, 6.691, 16.146], [-2.898, 6.699, 16.159], [-7.257, 4.174, 16.12], [-4.347, 4.19, 16.115], [-1.446, 4.187, 16.157], [-5.788, 11.698, 16.119], [-2.892, 1.672, 16.143], [-1.459, 9.192, 16.16], [-1.45, 5.854, 14.635], [-0.0, 3.343, 14.641], [-5.794, 8.361, 14.636], [-1.45, 10.869, 14.634], [-7.249, 5.854, 14.627], [-4.347, 5.86, 14.623], [-0.007, 8.358, 14.626], [-5.796, 13.379, 14.608], [-2.893, 3.346, 14.624], [-7.243, 10.865, 14.628], [-4.34, 10.866, 14.624], [-2.898, 8.361, 14.636], [-0.002, 6.687, 13.111], [-7.245, 9.196, 13.115], [-4.347, 9.196, 13.112], [-0.003, 1.672, 13.114], [-5.798, 6.69, 13.111], [-2.898, 6.69, 13.112], [-7.248, 4.18, 13.106], [-4.346, 4.182, 13.105], [-1.448, 4.181, 13.114], [-5.796, 11.704, 13.106], [-2.897, 1.671, 13.11], [-1.452, 9.198, 13.112], [-1.45, 5.853, 12.399], [-0.002, 3.344, 12.402], [-5.797, 8.363, 12.4], [-1.45, 0.835, 12.399], [-7.246, 5.855, 12.396], [-4.347, 5.856, 12.394], [-0.004, 8.362, 12.395], [-5.797, 3.344, 12.388], [-2.897, 3.345, 12.395], [-7.246, 10.869, 12.396], [-4.346, 10.87, 12.395], [-2.899, 8.362, 12.4], [0.0, 6.691, 10.878], [-7.243, 9.2, 10.878], [-4.346, 9.2, 10.878], [0.0, 1.673, 10.878], [-5.794, 6.691, 10.878], [-2.897, 6.691, 10.878], [-7.243, 4.182, 10.878], [-4.346, 4.182, 10.878], [-1.449, 4.182, 10.878], [-5.794, 11.709, 10.878], [-2.897, 1.673, 10.878], [-1.449, 9.2, 10.878], [-1.448, 5.854, 9.368], [-8.691, 8.363, 9.368], [-5.794, 8.363, 9.368], [-1.448, 0.836, 9.368], [-7.243, 5.854, 9.368], [-4.346, 5.854, 9.368], [-8.691, 13.382, 9.368], [-5.794, 3.345, 9.368], [-2.897, 3.345, 9.368], [-7.243, 10.872, 9.368], [-4.346, 10.872, 9.368], [-2.897, 8.363, 9.368], [-8.691, 11.709, 8.676], [-7.243, 9.2, 8.676], [-4.345, 9.2, 8.676], [-8.691, 6.69, 8.676], [-5.794, 6.69, 8.676], [-2.897, 6.69, 8.676], [-7.243, 4.182, 8.676], [-4.345, 4.182, 8.676], [-1.448, 4.182, 8.676], [-5.794, 11.709, 8.676], [-2.897, 1.672, 8.676], [-1.448, 9.2, 8.676], [-1.448, 5.854, 7.167], [-8.691, 8.363, 7.167], [-5.794, 8.363, 7.167], [-1.448, 10.872, 7.167], [-7.242, 5.854, 7.167], [-4.345, 5.854, 7.167], [-8.691, 13.381, 7.167], [-5.794, 13.381, 7.167], [-2.896, 3.345, 7.167], [-7.242, 10.872, 7.167], [-4.345, 10.872, 7.167], [-2.896, 8.363, 7.167], [-1.448, 7.526, 5.5], [-8.691, 10.036, 5.5], [-5.794, 10.036, 5.5], [-1.448, 2.508, 5.5], [-7.242, 7.526, 5.5], [-4.345, 7.526, 5.5], [-8.691, 15.054, 5.5], [-5.794, 5.017, 5.5], [-2.896, 5.017, 5.5], [-7.242, 12.545, 5.5], [-4.345, 12.545, 5.5], [-2.896, 10.036, 5.5], [-2.896, 6.69, 5.547], [-1.448, 4.181, 5.547], [-7.242, 9.199, 5.547], [-2.896, 11.708, 5.547], [-8.691, 6.69, 5.547], [-5.793, 6.69, 5.547], [-1.448, 9.199, 5.547], [-7.242, 14.217, 5.547], [-4.345, 4.181, 5.547], [-8.691, 11.708, 5.547], [-5.793, 11.708, 5.547], [-4.345, 9.199, 5.547], [-12.342, 19.122, 20.998], [-11.293, 15.486, 20.95], [-10.013, 22.101, 20.93], [-8.751, 18.42, 20.957], [-16.231, 20.005, 20.985], [-15.07, 26.233, 20.986], [-13.649, 22.727, 20.948], [-12.053, 21.367, 24.321], [-10.808, 17.75, 24.326], [-9.566, 14.199, 24.325], [-8.362, 20.632, 24.319], [-15.771, 22.09, 24.326], [-14.538, 18.485, 24.314], [-13.308, 24.941, 24.339], [-11.651, 23.503, 27.57], [-10.409, 19.919, 27.57], [-9.167, 16.334, 27.57], [-7.926, 12.75, 27.57], [-15.376, 24.22, 27.57], [-14.134, 20.636, 27.57], [-12.892, 17.051, 27.57], [-12.478, 19.202, 30.774], [-11.237, 15.618, 30.774], [-9.995, 22.069, 30.774], [-8.753, 18.485, 30.774], [-16.203, 19.919, 30.774], [-14.962, 26.371, 30.774], [-13.72, 22.786, 30.774]]}, "structure_relaxed_by_DFT": {"cell_angstrom": [[0.0, 10.036, 0.0], [-8.692, 5.018, 0.0], [0.0, 0.0, 36.274]], "elements": ["Re", "Re", "Re", "Re", "Re", "Re", "Re", "Re", "Re", "Re", "Re", "Re", "B", "B", "B", "B", "B", "B", "B", "B", "B", "B", "B", "B", "B", "B", "B", "B", "B", "B", "B", "B", "B", "B", "B", "B", "Re", "Re", "Re", "Re", "Re", "Re", "Re", "Re", "Re", "Re", "Re", "Re", "B", "B", "B", "B", "B", "B", "B", "B", "B", "B", "B", "B", "B", "B", "B", "B", "B", "B", "B", "B", "B", "B", "B", "B", "Re", "Re", "Re", "Re", "Re", "Re", "Re", "Re", "Re", "Re", "Re", "Re", "B", "B", "B", "B", "B", "B", "B", "B", "B", "B", "B", "B", "B", "B", "B", "B", "B", "B", "B", "B", "B", "B", "B", "B", "Re", "Re", "Re", "Re", "Re", "Re", "Re", "Re", "Re", "Re", "Re", "Re", "B", "B", "B", "B", "B", "B", "B", "B", "B", "B", "B", "B", "B", "B", "B", "B", "B", "B", "B", "B", "B", "B", "B", "B", "Ca", "Ca", "Ca", "Ca", "Ca", "Ca", "Ca", "Ca", "Ca", "Ca", "Ca", "Ca", "Ca", "Ca", "Ca", "Ca", "Ca", "Ca", "Ca", "Ca", "Ca", "Ca", "Ca", "Ca", "Ca", "Ca", "Ca", "Ca"], "positions_angstrom": [[0.098, 6.669, 18.274], [-7.19, 9.26, 18.302], [-4.376, 9.263, 18.293], [0.018, 1.602, 18.302], [-5.849, 6.608, 18.267], [-2.949, 6.622, 18.289], [-7.209, 4.094, 18.219], [-4.422, 4.195, 18.206], [-1.538, 4.202, 18.294], [-5.725, 11.76, 18.213], [-2.928, 1.779, 18.258], [-1.383, 9.222, 18.298], [-1.438, 5.877, 16.876], [-0.0, 3.349, 16.914], [-5.784, 8.345, 16.879], [-1.468, 10.877, 16.872], [-7.27, 5.832, 16.835], [-4.354, 5.878, 16.822], [-0.023, 8.347, 16.839], [-5.796, 13.377, 16.768], [-2.902, 3.379, 16.817], [-7.213, 10.864, 16.832], [-4.314, 10.862, 16.826], [-2.894, 8.362, 16.908], [-0.003, 6.682, 16.133], [-7.248, 9.182, 16.155], [-4.336, 9.18, 16.153], [-0.01, 1.687, 16.154], [-5.806, 6.701, 16.129], [-2.885, 6.709, 16.151], [-7.265, 4.18, 16.098], [-4.34, 4.198, 16.087], [-1.428, 4.189, 16.149], [-5.784, 11.691, 16.092], [-2.884, 1.675, 16.122], [-1.467, 9.2, 16.157], [-1.448, 5.861, 14.616], [0.0, 3.346, 14.622], [-5.791, 8.361, 14.617], [-1.452, 10.871, 14.615], [-7.252, 5.856, 14.607], [-4.344, 5.867, 14.602], [-0.012, 8.36, 14.605], [-5.796, 13.381, 14.588], [-2.891, 3.352, 14.602], [-7.242, 10.866, 14.606], [-4.336, 10.863, 14.603], [-2.896, 8.364, 14.615], [-0.001, 6.69, 13.104], [-7.244, 9.196, 13.109], [-4.345, 9.196, 13.106], [-0.003, 1.676, 13.108], [-5.796, 6.693, 13.104], [-2.894, 6.694, 13.106], [-7.248, 4.182, 13.1], [-4.344, 4.186, 13.098], [-1.444, 4.184, 13.108], [-5.793, 11.705, 13.099], [-2.895, 1.672, 13.103], [-1.452, 9.201, 13.106], [-1.448, 5.854, 12.38], [0.0, 3.346, 12.385], [-5.796, 8.364, 12.381], [-1.448, 0.837, 12.379], [-7.246, 5.856, 12.376], [-4.346, 5.858, 12.372], [-0.003, 8.363, 12.374], [-5.795, 3.345, 12.366], [-2.894, 3.347, 12.373], [-7.244, 10.869, 12.375], [-4.344, 10.87, 12.373], [-2.897, 8.364, 12.378], [0.0, 6.691, 10.878], [-7.243, 9.2, 10.878], [-4.346, 9.2, 10.878], [0.0, 1.673, 10.878], [-5.794, 6.691, 10.878], [-2.897, 6.691, 10.878], [-7.243, 4.182, 10.878], [-4.346, 4.182, 10.878], [-1.449, 4.182, 10.878], [-5.794, 11.709, 10.878], [-2.897, 1.673, 10.878], [-1.449, 9.2, 10.878], [-1.448, 5.854, 9.368], [-8.691, 8.363, 9.368], [-5.794, 8.363, 9.368], [-1.448, 0.836, 9.368], [-7.243, 5.854, 9.368], [-4.346, 5.854, 9.368], [-8.691, 13.382, 9.368], [-5.794, 3.345, 9.368], [-2.897, 3.345, 9.368], [-7.243, 10.872, 9.368], [-4.346, 10.872, 9.368], [-2.897, 8.363, 9.368], [-8.691, 11.709, 8.676], [-7.243, 9.2, 8.676], [-4.345, 9.2, 8.676], [-8.691, 6.69, 8.676], [-5.794, 6.69, 8.676], [-2.897, 6.69, 8.676], [-7.243, 4.182, 8.676], [-4.345, 4.182, 8.676], [-1.448, 4.182, 8.676], [-5.794, 11.709, 8.676], [-2.897, 1.672, 8.676], [-1.448, 9.2, 8.676], [-1.448, 5.854, 7.167], [-8.691, 8.363, 7.167], [-5.794, 8.363, 7.167], [-1.448, 10.872, 7.167], [-7.242, 5.854, 7.167], [-4.345, 5.854, 7.167], [-8.691, 13.381, 7.167], [-5.794, 13.381, 7.167], [-2.896, 3.345, 7.167], [-7.242, 10.872, 7.167], [-4.345, 10.872, 7.167], [-2.896, 8.363, 7.167], [-1.448, 7.526, 5.5], [-8.691, 10.036, 5.5], [-5.794, 10.036, 5.5], [-1.448, 2.508, 5.5], [-7.242, 7.526, 5.5], [-4.345, 7.526, 5.5], [-8.691, 15.054, 5.5], [-5.794, 5.017, 5.5], [-2.896, 5.017, 5.5], [-7.242, 12.545, 5.5], [-4.345, 12.545, 5.5], [-2.896, 10.036, 5.5], [-2.896, 6.69, 5.547], [-1.448, 4.181, 5.547], [-7.242, 9.199, 5.547], [-2.896, 11.708, 5.547], [-8.691, 6.69, 5.547], [-5.793, 6.69, 5.547], [-1.448, 9.199, 5.547], [-7.242, 14.217, 5.547], [-4.345, 4.181, 5.547], [-8.691, 11.708, 5.547], [-5.793, 11.708, 5.547], [-4.345, 9.199, 5.547], [-12.425, 19.193, 21.056], [-11.258, 15.553, 20.965], [-10.032, 22.087, 20.943], [-8.761, 18.46, 20.939], [-16.254, 19.96, 21.036], [-15.027, 26.309, 21.048], [-13.708, 22.789, 20.959], [-12.075, 21.349, 24.3], [-10.822, 17.747, 24.31], [-9.583, 14.171, 24.303], [-8.362, 20.627, 24.307], [-15.787, 22.071, 24.309], [-14.553, 18.472, 24.325], [-13.311, 24.933, 24.308], [-11.65, 23.502, 27.535], [-10.408, 19.918, 27.535], [-9.166, 16.334, 27.535], [-7.925, 12.749, 27.535], [-15.375, 24.219, 27.535], [-14.133, 20.635, 27.535], [-12.892, 17.05, 27.535], [-12.478, 19.201, 30.738], [-11.236, 15.617, 30.738], [-9.994, 22.068, 30.738], [-8.753, 18.484, 30.738], [-16.203, 19.918, 30.738], [-14.961, 26.37, 30.738], [-13.719, 22.785, 30.738]]}, "work_of_adhesion_is_capped": "The calculated work to part is larger than the metal's own work of cohesion, so the work of adhesion is the latter. The work to part is the interface's, and a margin of under about 0.1 J/m² doesn't settle which would break first.", "run_times": ["search of a film's placings with PET-MAD (172 atoms): 57 s on 16 vCPUs (AMD EPYC).", "r²SCAN+rVV10 relaxation of a slab, 5 runs (28 to 172 atoms): 36 to 805 s each on 16 vCPUs (Intel Xeon)."]}